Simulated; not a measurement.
{"formula": "LaAgSeS", "space_group": "R-3m", "property": "dielectric response", "method": {"name": "r²SCAN perturbation theory for the field, and r²SCAN+rVV10 finite displacements for the vibrations, at 0 K", "program": "dft", "known_error": "In our tests against measurements, in r²SCAN, electronic permittivities over 5, in transition metals' compounds, were typically 16% too high (12 crystals), and static ones under 20 in those compounds were 13% off (10, mostly measured at room temperature)."}, "notes": ["The indices and the reflectance, at normal incidence, hold well below the gap and above the vibrations, and the polarisability is by Clausius and Mossotti's relation. A single permittivity is a mean over directions, and the single index and the reflectance follow from the mean electronic permittivity. The principal indices are listed lowest first, and the birefringence is their spread.", "Tensors have x along a and y in the plane of a and b, and a Born tensor is that of the atom at its site's listed position, with a row for each direction of the field.", "The listed frequencies are harmonic, at Γ and transverse, with each degenerate set given once. Stability away from Γ wasn't calculated.", "The remaining notes are on the crystal's structure and ground state.", "r²SCAN+rVV10 puts Cu's and Ag's filled d levels too high, so such a compound's gap is typically 0.6 to 1.1 eV too narrow, and can close."], "values": {"static_permittivity": 17.1, "electronic_permittivity": 7.27, "ionic_permittivity": 9.86, "refractive_index": 2.7, "principal_refractive_indices": [2.677, 2.705, 2.705], "birefringence": 0.028, "reflectance_below_the_gap": 0.211, "electronic_polarisability_Å3_per_formula_unit": 16.3, "static_permittivity_tensor": [[18.5, 0, 0], [0, 18.5, 0], [0, 0, 14.4]], "electronic_permittivity_tensor": [[7.32, 0, 0], [0, 7.32, 0], [0, 0, 7.16]], "born_charges_e": [{"site": "Ag", "mean": 1.26, "tensor": [[1.29, 0, 0], [0, 1.29, 0], [0, 0, 1.19]]}, {"site": "La", "mean": 4.24, "tensor": [[4.41, 0, 0], [0, 4.41, 0], [0, 0, 3.89]]}, {"site": "Se", "mean": -2.61, "tensor": [[-2.73, 0, 0], [0, -2.73, 0], [0, 0, -2.35]]}, {"site": "S", "mean": -2.89, "tensor": [[-2.97, 0, 0], [0, -2.97, 0], [0, 0, -2.72]]}], "infrared_active_frequencies_cm-1": [50, 86, 99, 132, 241, 246], "permittivity_that_each_adds": [0.48, 0.0, 4.98, 1.75, 0.66, 1.99], "other_optical_frequencies_cm-1": [29, 59, 74, 116, 116, 176, 243, 274], "highest_polar_longitudinal_frequency_cm-1": 298}, "structure": {"cell": {"a": 4.573, "c": 33.375}, "sites": [["Ag", "6c", 0, 0, 0.1937], ["La", "6c", 0, 0, 0.3908], ["Se", "6c", 0, 0, 0.1124], ["S", "6c", 0, 0, 0.3025]], "relaxed_in": "r²SCAN+rVV10", "starting_structure": "a calculated one from the Alexandria database"}, "ground_state": {"method": "r²SCAN+rVV10", "program": "dft", "energy_above_hull_meV_per_atom": 41, "magnetic_order": "none"}, "notes_on_the_results": {"notes": ["Of the 9.86 that the ions add to the mean permittivity, 4.98 comes from the vibration at 99 cm⁻¹ (kinetic energy 77% Se and 17% La), 1.99 from that at 246 cm⁻¹ (84% S and 16% La) and 1.75 from that at 132 cm⁻¹ (73% Se, 14% La and 13% Ag). The lowest vibration that adds 0.1 or more is at 50 cm⁻¹ (65% Ag and 28% La), and adds 0.48. The polar vibrations' mean frequency, weighted by what each adds and taken over inverse squares, is 108 cm⁻¹.", "The lowest optical vibration's kinetic energy is 67% Ag and 23% Se, and the highest one's 91% S.", "The structure's symmetry forbids piezoelectricity."]}, "run_times": {"this_property": ["r²SCAN+rVV10 finite-difference Γ-point phonons with their ground state (8 atoms, 100 k-points): 42 s on 16 vCPUs (Intel Xeon).", "r²SCAN DFPT permittivity and Born charges with their ground state (8 atoms, 100 k-points, further k-points of its own for the field's response): 25 s on 16 vCPUs (Intel Xeon).", "Together these used 18 vCPU-minutes."]}}